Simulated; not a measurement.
{"conductor": "RhAl (CsCl type)", "space_group": "Pm-3m (221)", "shape": "a free-standing (110) film", "atoms_in_the_bare_cut's_repeat": "Al3Rh3", "cover_on_the_upper_face": "Cl", "nominal_thickness_nm_at_r²SCAN's_lattice": 0.63, "series": ["The (110) films of RhAl (CsCl type), with Cl on the upper face", "Covers on the 0.63 nm (110) film of RhAl (CsCl type)"], "about": "The ballistic conductance counts the channels that are open along the current, with the atoms at rest. It's the most that this perfect periodic structure could pass, with ideal contacts, and isn't a resistivity: a real line conducts far less once it's longer than a mean free path, and roughness can scatter its surface's states most.", "method": "Plane-wave PAW DFT in VASP, in r²SCAN, PBEsol and RPBE, at 450 eV, with the datasets Al, Cl and Rh_pv, about 13 Å of vacuum and no dipole correction. The structure is r²SCAN's, and in PBEsol and RPBE it's scaled evenly to that method's own bulk volume, without being relaxed again. The self-consistent run, which gives the work function, has a Gaussian smearing of 0.06 eV, and k-points that span 60 Å or more. In its fixed potential we took the bands and their slopes at 488 k-points in r²SCAN, on a mesh that is 2 times as fine near the Fermi level. Our own script then continued each level linearly across its cell of that mesh, found the chemical potential at 300 K, and averaged the number of open channels over the electrons' energies. The bulk's values are calculated likewise, along the same direction. The nominal thickness is that of a layer that holds the conductor's atoms at the bulk's mean volume for an atom. The adsorption energy is over the bare film and half of a molecule of Cl2, at 0 K and with no zero-point energy, so a negative one binds. 1 fΩ m² is 10⁻¹⁵ Ω m², and one quantum is 77.5 µS.", "structure_found_by": "It's a flat cut through the crystal. It keeps r²SCAN's bulk lattice along its plane, in the shortest repeat. PBEsol relaxed all its atoms, both as cut and from a shaken start with no symmetry. The shaken one ended no lower, to within 4 meV, so r²SCAN then relaxed the other. Longer repeats and other packings weren't searched, so it needn't be the lowest form, and a real film might reconstruct or break up. One Cl atom in each repeat was then set on the upper face at 6 places in turn, and the whole film was shaken and relaxed in PBEsol. Those ended up to 0.00 eV apart, and r²SCAN relaxed the lowest, in any symmetry that it nearly had and that cost it no energy. Other coverages, other orders and starts beneath the face weren't tried. The cover has one atom in each repeat of the bare film, or 8.0 per nm². It's perfectly ordered, so it changes the bands but scatters nothing. Its atoms lie 3.0 Å apart, in rows that are 4.2 Å apart and run at 0° to [001] and 90° to [1-10]. r²SCAN's relaxation has 0.1 eV of smearing, and k-points that span 40 Å or more. With those it also tried a start with parallel moments and one with mixed signs. No moment of 0.1 μB stayed that lowers the cell by 3 meV, so the final runs start with no spin.", "tests": "Our sums gave free electrons' exact conductance within 1% in one, two and three dimensions, but they can miscount at a node or a small gap, usually upwards, unless the mesh there is very fine. Several metals' bulk conductances are within about 1% of those that a second code, our DFT code, gave by another method, and CoSi's and CuAl2's within 3%. A finer mesh moved most tested bulks' by at most about 1%. In seven films, of Cu, Ru, Mo, NiAl, MoP, CoSi and NbAs, a cutoff of 600 eV, 5 Å more vacuum, denser k-points or a finer mesh for the bands moved r²SCAN's conductance by at most 1.1%, its excess energy by 0.4% and its work function by 0.03 eV (0.7%). ", "lab_check": "The conductance hasn't been checked against measurements. The work functions missed our check, on 24 clean faces of ten elements, in films of 1.5 nm or more, against Derry, Kern and Worth's recommended values (as arXiv:1902.07811 quotes them). On average r²SCAN's were 0.28 eV (5.9%) off, PBEsol's 0.20 eV (4.2%) and RPBE's 0.41 eV (8.7%), mostly too low, where our mark was 5%. Their changes between faces were 38 to 43% off, against a mark of 35%, though about 89% had the right sign.", "results": {"r²SCAN": {"ballistic_conductance_along": {"[001]": {"in_quanta_of_2e2_over_h_per_nm_of_width": 5.64, "per_area_of_the_cross_section_per_fOhm_m2": 0.692, "the_bulk's_per_fOhm_m2": 0.469, "over_the_bulk's": 1.48, "over_the_bare_film's": 0.833, "quanta_with_the_chemical_potential_shifted_by_eV": {"-0.2": 5.43, "-0.1": 5.52, "+0.1": 5.87, "+0.2": 5.89}, "conductivity_over_the_bulk's_if_all_states_had_one_lifetime": 1.18}, "[1-10]": {"in_quanta_of_2e2_over_h_per_nm_of_width": 3.25, "per_area_of_the_cross_section_per_fOhm_m2": 0.399, "the_bulk's_per_fOhm_m2": 0.412, "over_the_bulk's": 0.969, "over_the_bare_film's": 0.614, "quanta_with_the_chemical_potential_shifted_by_eV": {"-0.2": 2.66, "-0.1": 3.19, "+0.1": 3.28, "+0.2": 2.93}, "conductivity_over_the_bulk's_if_all_states_had_one_lifetime": 0.507}}, "density_of_states_at_the_chemical_potential_per_eV_and_atom_of_the_conductor": 0.342, "the_bulk's_density_of_states": 0.217, "mean_of_the_two_faces'_work_functions_eV": 4.99, "adsorption_energy_eV_per_atom": -1.82}, "PBEsol": {"lengths_scaled_by": 0.9982, "ballistic_conductance_along": {"[001]": {"in_quanta_of_2e2_over_h_per_nm_of_width": 5.88, "per_area_of_the_cross_section_per_fOhm_m2": 0.723, "the_bulk's_per_fOhm_m2": 0.482, "over_the_bulk's": 1.5, "over_the_bare_film's": 0.857, "quanta_with_the_chemical_potential_shifted_by_eV": {"-0.2": 5.39, "-0.1": 5.7, "+0.1": 6.18, "+0.2": 5.84}, "conductivity_over_the_bulk's_if_all_states_had_one_lifetime": 1.13}, "[1-10]": {"in_quanta_of_2e2_over_h_per_nm_of_width": 3.15, "per_area_of_the_cross_section_per_fOhm_m2": 0.388, "the_bulk's_per_fOhm_m2": 0.423, "over_the_bulk's": 0.917, "over_the_bare_film's": 0.577, "quanta_with_the_chemical_potential_shifted_by_eV": {"-0.2": 2.34, "-0.1": 2.96, "+0.1": 3.01, "+0.2": 2.69}, "conductivity_over_the_bulk's_if_all_states_had_one_lifetime": 0.437}}, "density_of_states_at_the_chemical_potential_per_eV_and_atom_of_the_conductor": 0.411, "the_bulk's_density_of_states": 0.233, "mean_of_the_two_faces'_work_functions_eV": 4.98, "adsorption_energy_eV_per_atom": -1.79}, "RPBE": {"lengths_scaled_by": 1.0138, "ballistic_conductance_along": {"[001]": {"in_quanta_of_2e2_over_h_per_nm_of_width": 5.57, "per_area_of_the_cross_section_per_fOhm_m2": 0.674, "the_bulk's_per_fOhm_m2": 0.479, "over_the_bulk's": 1.41, "over_the_bare_film's": 0.848, "quanta_with_the_chemical_potential_shifted_by_eV": {"-0.2": 5.22, "-0.1": 5.42, "+0.1": 5.9, "+0.2": 5.6}, "conductivity_over_the_bulk's_if_all_states_had_one_lifetime": 1.07}, "[1-10]": {"in_quanta_of_2e2_over_h_per_nm_of_width": 3.11, "per_area_of_the_cross_section_per_fOhm_m2": 0.376, "the_bulk's_per_fOhm_m2": 0.42, "over_the_bulk's": 0.897, "over_the_bare_film's": 0.568, "quanta_with_the_chemical_potential_shifted_by_eV": {"-0.2": 2.41, "-0.1": 3.0, "+0.1": 3.03, "+0.2": 2.65}, "conductivity_over_the_bulk's_if_all_states_had_one_lifetime": 0.456}}, "density_of_states_at_the_chemical_potential_per_eV_and_atom_of_the_conductor": 0.401, "the_bulk's_density_of_states": 0.254, "mean_of_the_two_faces'_work_functions_eV": 4.84, "adsorption_energy_eV_per_atom": -1.39}}, "agreement_on_the_conductance_per_area": {"[001]": {"range_across_methods_as_percent_of_their_mean": 7, "it_is": "above the bulk's in every method"}, "[1-10]": {"range_across_methods_as_percent_of_their_mean": 6, "it_is": "below the bulk's in every method"}}, "inside_the_film": {"about": "In r²SCAN. The shares of the conductance along [001] weigh each state by its projections on the atoms' spheres, which favour d orbitals.", "layers": 3, "spacings_of_the_top_layers_in_the_bulk_and_here_A": [[2.105, 2.115], [2.105, 2.069]], "the_cover": {"atoms_per_nm2": 8.0, "height_over_the_conductor's_highest_atom_A": 1.77, "bonds_within_1.25_times_its_shortest_A": {"Al": [2.44, 2.44], "Rh": [2.5]}, "percent_of_the_conductance": 4.2}, "percent_of_the_conductance_by_layer_from_the_top": [["AlRh", 32.8], ["AlRh", 28.5], ["AlRh", 34.4]]}, "structure_in_r²SCAN": {"repeat_A": [[2.9774, 0.0, 0.0], [0.0, 4.2107, 0.0]], "currents'_directions": {"[001]": [1.0, 0.0, 0.0], "[1-10]": [0.0, 1.0, 0.0]}, "atoms_A": [["Al", 1.6, 2.191, 7.471], ["Rh", 0.111, 0.101, 7.507], ["Al", 1.6, 0.052, 9.523], ["Rh", 0.111, 2.16, 9.594], ["Al", 1.6, 2.066, 11.833], ["Rh", 0.111, -0.09, 11.515], ["Cl", 0.111, 1.288, 13.602]]}, "notes_on_the_results": {"doubts": ["Cl atoms this close in their rows probably repel one another, so they bind more weakly than in a sparser cover, and their overlap may be much of the change in conductance."]}, "run_times": ["r²SCAN relaxation of a bulk crystal, in VASP, 2 runs (2 atoms): 19 to 41 s each on 16 vCPUs (AMD EPYC, Intel Xeon).", "r²SCAN bands of a bulk crystal, in VASP (2 atoms): 330 s on 16 vCPUs (AMD EPYC).", "PBEsol relaxation of a bulk crystal, in VASP, 2 runs (2 atoms): 8 to 13 s each on 16 vCPUs (AMD EPYC).", "PBEsol bands of a bulk crystal, in VASP (2 atoms): 99 s on 16 vCPUs (AMD EPYC).", "RPBE relaxation of a bulk crystal, in VASP, 2 runs (2 atoms): 7 to 17 s each on 16 vCPUs (Intel Xeon).", "RPBE bands of a bulk crystal, in VASP (2 atoms): 109 s on 16 vCPUs (AMD EPYC).", "PBEsol relaxation of a film, in VASP, 9 runs (6 to 7 atoms): 45 to 1,002 s each on 16 vCPUs (AMD EPYC, Intel Xeon).", "r²SCAN relaxation of a film, in VASP, 2 runs (6 to 7 atoms): 151 to 353 s each on 16 vCPUs (AMD EPYC, Intel Xeon).", "r²SCAN single point of a film, in VASP, 5 runs (6 to 7 atoms): 124 to 319 s each on 16 vCPUs (AMD EPYC).", "r²SCAN bands of a film, in VASP, 2 runs (6 to 7 atoms): 1,003 to 1,479 s each on 16 vCPUs (AMD EPYC, Intel Xeon).", "r²SCAN single point of a bulk crystal, in VASP (2 atoms): 133 s on 16 vCPUs (Intel Xeon).", "PBEsol bands of a film, in VASP, 2 runs (6 to 7 atoms): 495 to 675 s each on 16 vCPUs (AMD EPYC, Intel Xeon).", "PBEsol single point of a bulk crystal, in VASP (2 atoms): 116 s on 16 vCPUs (Intel Xeon).", "RPBE bands of a film, in VASP, 2 runs (6 to 7 atoms): 454 to 509 s each on 16 vCPUs (AMD EPYC, Intel Xeon).", "RPBE single point of a bulk crystal, in VASP (2 atoms): 53 s on 16 vCPUs (Intel Xeon).", "PBEsol relaxation of a film, in VASP, which ended unfinished, 2 runs (7 atoms): 1,018 to 1,031 s each on 16 vCPUs (AMD EPYC).", "r²SCAN relaxation of a molecule, in VASP, 2 runs (2 atoms): 20 to 36 s each on 16 vCPUs (Intel Xeon).", "r²SCAN single point of a molecule, in VASP (2 atoms): 18 s on 16 vCPUs (AMD EPYC).", "PBEsol single point of a film, in VASP (6 atoms): 66 s on 16 vCPUs (AMD EPYC).", "PBEsol relaxation of a molecule, in VASP, 2 runs (2 atoms): 10 to 11 s each on 16 vCPUs (Intel Xeon).", "PBEsol single point of a molecule, in VASP (2 atoms): 6 s on 16 vCPUs (Intel Xeon).", "RPBE single point of a film, in VASP (6 atoms): 90 s on 16 vCPUs (AMD EPYC).", "RPBE relaxation of a molecule, in VASP, 2 runs (2 atoms): 8 to 14 s each on 16 vCPUs (AMD EPYC).", "RPBE single point of a molecule, in VASP (2 atoms): 9 s on 16 vCPUs (AMD EPYC)."]}